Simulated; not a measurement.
{"formula": "CaCuRhF6", "space_group": "P4_2nm", "property": "Bader charges", "method": {"name": "r²SCAN, with Bader's analysis of the density", "program": "our DFT code", "known_error": "In our tests on over 100 crystals, our DFT code's and VASP's mean charges of an element differed by 0.01 e in the median, and by about 0.3 e at most, in perchlorates, where our DFT code's match a calculation with all the electrons."}, "notes": ["A Bader charge is not an oxidation state: in a salt it's usually smaller, and in an alloy it also counts how the atoms share the space.", "Our own script averages the atoms' charges, and gives any maximum of the density on a bond between two like atoms of a non-metal or metalloid to those atoms.", "The remaining notes are on the crystal's structure and ground state.", "r²SCAN puts Cu's and Ag's filled d levels too high, so such a compound's gap is typically 1 to 2 eV too narrow, and can close."], "values": {"mean_charges_e": {"Ca": 1.69, "Cu": 1.04, "Rh": 1.55, "F": -0.71}, "mean_basin_volumes_Å3": {"Ca": 11.8, "Cu": 11.2, "Rh": 12.9, "F": 14.1}}, "structure": {"cell": {"a": 4.928, "c": 9.941}, "sites": [["Ca", "2a", 0, 0, 0], ["Cu", "2a", 0, 0, 0.3288], ["Rh", "2a", 0, 0, 0.6678], ["F", "4c", 0.1813, 0.1813, 0.5086], ["F", "4c", 0.1981, 0.1981, 0.8174], ["F", "4c", 0.21, 0.21, 0.1728]], "relaxed_in": "r²SCAN", "starting_structure": "a calculated one from the Alexandria database"}, "ground_state": {"method": "r²SCAN", "program": "our DFT code", "energy_above_hull_meV_per_atom": 128, "magnetic_order": "none"}, "run_times": {"this_property": ["Our DFT code, r²SCAN single point with Bader charges (18 atoms, 192 k-points): 34 s on 4 vCPUs (AMD EPYC)."]}}